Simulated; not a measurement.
{"material": "amorphous Y₀.₉La₀.₁O₀.₉₁N₀.₃₉ on monolayer MoS₂", "family": "amorphous insulators on monolayer channels", "design": {"channel": "MoS2", "host": "Y", "guest": "La", "share": 0.1, "nitrogen": 0.3}, "what": "one periodic stack of amorphous Y₀.₉La₀.₁O₀.₉₁N₀.₃₉ and monolayer MoS₂, with two interfaces", "formula": "La5Mo12Y43H8N20O46S24", "method": "A stack is periodic, with one perfect trigonal prismatic sheet of 12 formula units between the two faces of a film of the insulator. The film was melted and quenched alone by the learned potential PET-MAD, with every mass set to 25 u, and four hydrogens on each face, which extra anions balance (two H₂O in an oxide). Restraints kept it within 21 Å, the anions apart, and each hydrogen on an anion near its face. That potential, with D3's dispersion, laid the sheet on the film and set the stack's height. Then r²SCAN+rVV10 relaxed its atoms for up to about eight steps at Γ, and r²SCAN at one other k-point lined up the sheet and the film's middle by the potentials at their atoms. The insulator's edges are medians over 6 cells of the glass alone, which PET-MAD quenched and r²SCAN relaxed. They are from PBE0 with 1/ε∞ of exact exchange, in one snapshot of PET-MAD's zero-point and 300 K vibrations. The sheet is cut from the 2H crystal, as r²SCAN+rVV10 relaxes that. Its edges are the free sheet's in HSE06, each moved as spin–orbit coupling moves r²SCAN's. The code is our DFT code, but for the crystal, the spin–orbit shifts and the glass's ε∞, which are VASP's.", "check_against_measurements": {"summary": "This method failed its check, against 20 barriers for holes by photoemission on MoS₂ and WS₂ of one or more layers. A change of insulator was 1.31 eV off (root mean square), where 0.5 was allowed and predicting no change gives 1.28. The values were 1.0 eV off, and the worst, one each of TiO₂ and ZnO, 2.5 eV. Three changes of channel on silica were 0.95 eV off, against 0.57. Six conduction edges by internal photoemission were from 0.4 eV too low to 1.4 eV too high. These figures are from before hydrogen was tethered to the anions in the melt. The channel's gap, which the barrier for electrons subtracts, is unchecked, as are the density, the permittivity and the bonds.", "properties": {}}, "caveats": ["The barriers rest on the dipoles of the film's faces, which the potential and the assumed amount of hydrogen set, and the standard errors leave that out. The potential feels no long-range field, and nothing keeps a film unpolarised. So a stack's barriers are for the film's middle, between faces whose own can differ by 2 eV. An insulator that is grown on a sheet may meet it quite differently, and its screening of the sheet's gap isn't included.", "A stack has a gap if r²SCAN gives it over 0.3 eV at its one k-point. The others are averaged in, and the mean is unsound if they are the majority.", "By our own rule, a cell is partly crystallised if its cations' strongest Bragg peak is over half a perfect crystal's. Glassy ones have 0.15 to 0.4 of it, and some lie between.", "The hybrid's gaps of these glasses can miss those of real films by about 2 eV either way. Silica's is 9.9 eV against a measured 8.9 (Afanas'ev and Stesmans, 2000).", "The quick quench leaves defects in some films, such as molecules of water, or silicon with under four anions."], "this_stack": {"electron_barrier_ev": null, "hole_barrier_ev": null, "r2scan_gap_at_one_k_point_ev": 0.214}, "mean_of_all_stacks": {"electron_barrier_ev": null, "hole_barrier_ev": null, "percent_with_a_gap": 0.0}, "partly_crystallised": false, "strongest_bragg_peak_of_the_cations": 0.323, "closest_pair_across_without_hydrogen": {"atoms": "S–O", "angstrom": 2.98}, "hydrogens_on_no_anion": 0, "oxygens_with_two_or_more_hydrogens": 0, "quench_ps": 15.0, "structure_from_learned_potential": {"lattice_angstrom": [[11.0, 0.0, 0.0], [-5.5, 9.526, 0.0], [0.0, 0.0, 27.419]], "sites_fractional": [["Mo", 0.1583, 0.6547, 0.0544], ["S", 0.8256, 0.3218, 0.9983], ["S", 0.8252, 0.3215, 0.1118], ["Mo", 0.3236, 0.9861, 0.0552], ["S", 0.9908, 0.6546, 0.998], ["S", 0.9923, 0.6551, 0.1113], ["Mo", 0.1574, 0.1543, 0.0559], ["S", 0.8257, 0.8214, 0.9984], ["S", 0.8255, 0.8213, 0.1115], ["Mo", 0.3244, 0.4891, 0.0552], ["S", 0.9924, 0.1549, 0.9987], ["S", 0.9904, 0.155, 0.1123], ["Mo", 0.4915, 0.8209, 0.0549], ["S", 0.1582, 0.4876, 0.9981], ["S", 0.1577, 0.4895, 0.111], ["Mo", 0.4915, 0.3202, 0.0562], ["S", 0.158, 0.9885, 0.9984], ["S", 0.1582, 0.9874, 0.1122], ["Mo", 0.6583, 0.6537, 0.0549], ["S", 0.3252, 0.3221, 0.0001], ["S", 0.3242, 0.3233, 0.1122], ["Mo", 0.826, 0.9883, 0.0551], ["S", 0.4919, 0.6541, 0.9982], ["S", 0.4918, 0.6548, 0.112], ["Mo", 0.6593, 0.1543, 0.0547], ["S", 0.3251, 0.8217, 0.998], ["S", 0.3243, 0.82, 0.1116], ["Mo", 0.8251, 0.4872, 0.0551], ["S", 0.4894, 0.1531, 0.9993], ["S", 0.4924, 0.1508, 0.111], ["Mo", 0.9923, 0.8217, 0.0551], ["S", 0.6572, 0.4848, 0.9991], ["S", 0.6602, 0.4889, 0.1121], ["Mo", 0.9916, 0.3214, 0.0551], ["S", 0.66, 0.9882, 0.9984], ["S", 0.6586, 0.9874, 0.1115], ["O", 0.3314, 0.8848, 0.4622], ["La", 0.9086, 0.7268, 0.8787], ["Y", 0.523, 0.1487, 0.4782], ["Y", 0.873, 0.1957, 0.4683], ["O", 0.0471, 0.318, 0.518], ["O", 0.5372, 0.8082, 0.3914], ["O", 0.0972, 0.6117, 0.5254], ["Y", 0.0869, 0.5937, 0.667], ["N", 0.4833, 0.9302, 0.2952], ["O", 0.7924, 0.5001, 0.8468], ["N", 0.7968, 0.7781, 0.3555], ["La", 0.8522, 0.4841, 0.55], ["N", 0.6493, 0.4488, 0.7237], ["Y", 0.0468, 0.1956, 0.3633], ["N", 0.7039, 0.769, 0.4775], ["O", 0.7955, 0.0582, 0.7357], ["O", 0.331, 0.171, 0.4686], ["La", 0.3883, 0.4241, 0.2546], ["Y", 0.797, 0.3007, 0.3638], ["O", 0.8435, 0.0108, 0.5778], ["O", 0.2636, 0.3226, 0.3914], ["O", 0.9614, 0.7418, 0.7844], ["N", 0.0097, 0.0786, 0.4479], ["Y", 0.5849, 0.722, 0.8588], ["O", 0.7981, 0.2383, 0.5933], ["Y", 0.8776, 0.8608, 0.5318], ["O", 0.6633, 0.6123, 0.9009], ["O", 0.1833, 0.8721, 0.8559], ["Y", 0.1405, 0.5806, 0.301], ["O", 0.2265, 0.7855, 0.622], ["O", 0.7677, 0.6547, 0.5677], ["N", 0.3064, 0.1489, 0.6429], ["Y", 0.4158, 0.7145, 0.6399], ["O", 0.6093, 0.7681, 0.7745], ["O", 0.4453, 0.0541, 0.5615], ["O", 0.4364, 0.2142, 0.8149], ["O", 0.5505, 0.1148, 0.7062], ["Y", 0.8061, 0.9795, 0.6617], ["N", 0.3066, 0.3525, 0.5559], ["Y", 0.2028, 0.8256, 0.7817], ["O", 0.9975, 0.0854, 0.2954], ["Y", 0.7682, 0.6195, 0.4156], ["O", 0.5317, 0.5042, 0.4234], ["O", 0.6544, 0.0422, 0.4912], ["Y", 0.5289, 0.1652, 0.2717], ["O", 0.0213, 0.1797, 0.6656], ["O", 0.203, 0.9582, 0.3687], ["O", 0.8211, 0.1242, 0.3913], ["O", 0.815, 0.8495, 0.8493], ["Y", 0.388, 0.9067, 0.3725], ["N", 0.3023, 0.558, 0.4664], ["Y", 0.0093, 0.2578, 0.7456], ["O", 0.0588, 0.0865, 0.7729], ["Y", 0.766, 0.528, 0.2897], ["Y", 0.4514, 0.226, 0.7387], ["O", 0.2561, 0.9856, 0.7279], ["Y", 0.6235, 0.0098, 0.5711], ["O", 0.5399, 0.1462, 0.396], ["La", 0.7567, 0.307, 0.6743], ["O", 0.618, 0.6067, 0.2628], ["O", 0.3247, 0.2188, 0.8923], ["Y", 0.7733, 0.91, 0.4115], ["O", 0.9103, 0.3937, 0.4381], ["Y", 0.492, 0.7926, 0.4764], ["Y", 0.1428, 0.9563, 0.4452], ["N", 0.4323, 0.7648, 0.5562], ["Y", 0.3706, 0.559, 0.39], ["N", 0.6426, 0.3747, 0.504], ["Y", 0.1211, 0.0541, 0.6974], ["O", 0.0919, 0.3293, 0.8216], ["Y", 0.0162, 0.8737, 0.3187], ["O", 0.6003, 0.2171, 0.8966], ["O", 0.3331, 0.7706, 0.7103], ["N", 0.4499, 0.2521, 0.2095], ["O", 0.4551, 0.4908, 0.8268], ["O", 0.4507, 0.2951, 0.3083], ["O", 0.7116, 0.4482, 0.3658], ["N", 0.9577, 0.4299, 0.7272], ["O", 0.3928, 0.5926, 0.3105], ["La", 0.5536, 0.523, 0.5159], ["Y", 0.6004, 0.7674, 0.3064], ["Y", 0.9965, 0.2423, 0.5915], ["O", 0.1833, 0.4824, 0.6275], ["Y", 0.366, 0.9809, 0.6601], ["Y", 0.3185, 0.3714, 0.6483], ["Y", 0.3029, 0.1476, 0.5626], ["N", 0.5102, 0.5849, 0.6603], ["N", 0.8862, 0.8497, 0.6866], ["Y", 0.944, 0.2565, 0.2608], ["N", 0.8768, 0.5254, 0.6352], ["Y", 0.2435, 0.5312, 0.5443], ["N", 0.0161, 0.3633, 0.3324], ["Y", 0.8398, 0.5183, 0.7717], ["Y", 0.7478, 0.6311, 0.6525], ["N", 0.1493, 0.4344, 0.2375], ["Y", 0.4652, 0.3031, 0.3856], ["Y", 0.8581, 0.8845, 0.7725], ["O", 0.5835, 0.9321, 0.6487], ["O", 0.5007, 0.8634, 0.8893], ["O", 0.4285, 0.9403, 0.8008], ["Y", 0.4077, 0.0255, 0.8683], ["Y", 0.2492, 0.8301, 0.544], ["Y", 0.1024, 0.5999, 0.4424], ["O", 0.2332, 0.6723, 0.3753], ["O", 0.9861, 0.724, 0.4477], ["N", 0.9939, 0.6758, 0.2927], ["Y", 0.5043, 0.5425, 0.7453], ["N", 0.7531, 0.3023, 0.2793], ["Y", 0.5712, 0.3985, 0.8731], ["Y", 0.5512, 0.927, 0.7453], ["N", 0.302, 0.3239, 0.7323], ["O", 0.1219, 0.943, 0.5332], ["Y", 0.2119, 0.2891, 0.472], ["Y", 0.2558, 0.264, 0.8187], ["H", 0.3632, 0.181, 0.1906], ["H", 0.4279, 0.8795, 0.2641], ["H", 0.5215, 0.3018, 0.1825], ["H", 0.1588, 0.4638, 0.2017], ["H", 0.5173, 0.8716, 0.924], ["H", 0.6836, 0.2275, 0.9118], ["H", 0.2821, 0.2171, 0.9232], ["H", 0.09, 0.4023, 0.8399]]}, "structure_after_r2scan": {"lattice_angstrom": [[11.0, 0.0, 0.0], [-5.5, 9.526, 0.0], [0.0, 0.0, 27.419]], "sites_fractional": [["Mo", 0.1048, 0.6084, 0.053], ["S", 0.773, 0.2738, 0.997], ["S", 0.7714, 0.2765, 0.1107], ["Mo", 0.271, 0.9404, 0.0533], ["S", 0.9382, 0.6091, 0.9956], ["S", 0.9375, 0.6076, 0.1098], ["Mo", 0.104, 0.1079, 0.0542], ["S", 0.7713, 0.777, 0.9966], ["S", 0.7711, 0.7731, 0.1109], ["Mo", 0.2717, 0.4427, 0.0536], ["S", 0.9377, 0.1079, 0.9974], ["S", 0.939, 0.1092, 0.1118], ["Mo", 0.4378, 0.7747, 0.0539], ["S", 0.1044, 0.4408, 0.9965], ["S", 0.1056, 0.4433, 0.1105], ["Mo", 0.4381, 0.274, 0.0531], ["S", 0.1043, 0.9421, 0.9964], ["S", 0.1042, 0.9402, 0.1105], ["Mo", 0.6052, 0.6084, 0.0528], ["S", 0.2696, 0.2747, 0.9976], ["S", 0.2722, 0.2758, 0.1104], ["Mo", 0.7725, 0.9418, 0.0549], ["S", 0.4386, 0.6092, 0.9962], ["S", 0.439, 0.6081, 0.1106], ["Mo", 0.605, 0.1089, 0.0538], ["S", 0.2724, 0.7749, 0.9962], ["S", 0.2704, 0.7739, 0.1105], ["Mo", 0.7714, 0.4414, 0.0525], ["S", 0.4378, 0.1063, 0.9962], ["S", 0.437, 0.1065, 0.1099], ["Mo", 0.9371, 0.7747, 0.0533], ["S", 0.6035, 0.4405, 0.9956], ["S", 0.606, 0.4422, 0.1093], ["Mo", 0.9387, 0.2752, 0.0542], ["S", 0.6067, 0.9426, 0.9983], ["S", 0.6041, 0.9418, 0.1112], ["O", 0.3495, 0.9096, 0.4642], ["La", 0.949, 0.7368, 0.8735], ["Y", 0.5266, 0.1486, 0.4771], ["Y", 0.882, 0.2163, 0.4698], ["O", 0.0565, 0.3404, 0.5164], ["O", 0.5417, 0.8227, 0.392], ["O", 0.1024, 0.6307, 0.5276], ["Y", 0.1041, 0.6062, 0.6663], ["N", 0.493, 0.9487, 0.2976], ["O", 0.8185, 0.5038, 0.8455], ["N", 0.8034, 0.8048, 0.3577], ["La", 0.8505, 0.4731, 0.5507], ["N", 0.6737, 0.4729, 0.7257], ["Y", 0.0519, 0.2159, 0.3651], ["N", 0.715, 0.7817, 0.478], ["O", 0.8254, 0.0711, 0.7329], ["O", 0.3461, 0.1919, 0.4629], ["La", 0.3877, 0.4395, 0.2613], ["Y", 0.8003, 0.3235, 0.3669], ["O", 0.8662, 0.0057, 0.5759], ["O", 0.2707, 0.3434, 0.3901], ["O", 0.9933, 0.7474, 0.7834], ["N", 0.02, 0.1009, 0.4487], ["Y", 0.6171, 0.7328, 0.8573], ["O", 0.8284, 0.236, 0.5892], ["Y", 0.8993, 0.8576, 0.5283], ["O", 0.6897, 0.6198, 0.9025], ["O", 0.2111, 0.8806, 0.8543], ["Y", 0.1468, 0.6022, 0.3042], ["O", 0.244, 0.8011, 0.6249], ["O", 0.784, 0.657, 0.5664], ["N", 0.3447, 0.1755, 0.6434], ["Y", 0.4352, 0.7249, 0.641], ["O", 0.6394, 0.7828, 0.7743], ["O", 0.4611, 0.0485, 0.5689], ["O", 0.4628, 0.2264, 0.8118], ["O", 0.5815, 0.1319, 0.7058], ["Y", 0.8336, 0.9873, 0.6597], ["N", 0.2974, 0.3556, 0.5575], ["Y", 0.2379, 0.8371, 0.7772], ["O", 0.0022, 0.1117, 0.2964], ["Y", 0.7706, 0.6455, 0.4171], ["O", 0.5334, 0.5147, 0.4302], ["O", 0.6653, 0.0502, 0.4894], ["Y", 0.5327, 0.1808, 0.2751], ["O", 0.0498, 0.1931, 0.6623], ["O", 0.2084, 0.9717, 0.3702], ["O", 0.8302, 0.1494, 0.3932], ["O", 0.8466, 0.8539, 0.8474], ["Y", 0.3925, 0.9222, 0.3747], ["N", 0.3026, 0.5743, 0.4676], ["Y", 0.0419, 0.2706, 0.744], ["O", 0.0849, 0.0944, 0.7713], ["Y", 0.7684, 0.546, 0.2917], ["Y", 0.4827, 0.2476, 0.734], ["O", 0.2847, 0.9989, 0.7257], ["Y", 0.6464, 0.0124, 0.5698], ["O", 0.5513, 0.1655, 0.3963], ["La", 0.7936, 0.302, 0.6709], ["O", 0.6178, 0.6218, 0.2665], ["O", 0.3553, 0.2276, 0.8912], ["Y", 0.779, 0.9342, 0.4151], ["O", 0.8998, 0.4147, 0.4443], ["Y", 0.4956, 0.8003, 0.4777], ["Y", 0.1554, 0.9823, 0.447], ["N", 0.4468, 0.7687, 0.557], ["Y", 0.3702, 0.5749, 0.3918], ["N", 0.6034, 0.3488, 0.5247], ["Y", 0.1508, 0.0663, 0.6954], ["O", 0.1187, 0.3378, 0.8213], ["Y", 0.0201, 0.8932, 0.3214], ["O", 0.6181, 0.2275, 0.9019], ["O", 0.3622, 0.7837, 0.7129], ["N", 0.4453, 0.2557, 0.2105], ["O", 0.4829, 0.5043, 0.8263], ["O", 0.4517, 0.3072, 0.3104], ["O", 0.7122, 0.4692, 0.368], ["N", 0.9848, 0.4383, 0.7264], ["O", 0.3916, 0.6132, 0.3123], ["La", 0.5622, 0.5409, 0.5226], ["Y", 0.6026, 0.7887, 0.3102], ["Y", 0.0293, 0.228, 0.5836], ["O", 0.2161, 0.5115, 0.6303], ["Y", 0.4001, 0.0017, 0.6564], ["Y", 0.333, 0.3855, 0.649], ["Y", 0.3609, 0.189, 0.5624], ["N", 0.5319, 0.5955, 0.659], ["N", 0.9122, 0.8567, 0.6856], ["Y", 0.9463, 0.2784, 0.265], ["N", 0.8912, 0.5216, 0.6341], ["Y", 0.2439, 0.5451, 0.5466], ["N", 0.0219, 0.3871, 0.3356], ["Y", 0.8645, 0.524, 0.7697], ["Y", 0.7657, 0.6326, 0.6534], ["N", 0.152, 0.4551, 0.2391], ["Y", 0.4693, 0.3196, 0.3888], ["Y", 0.8864, 0.8925, 0.7699], ["O", 0.6111, 0.944, 0.6486], ["O", 0.5356, 0.8767, 0.8856], ["O", 0.4585, 0.9575, 0.7989], ["Y", 0.4316, 0.043, 0.8642], ["Y", 0.26, 0.8485, 0.5475], ["Y", 0.1013, 0.6171, 0.4461], ["O", 0.2355, 0.6916, 0.379], ["O", 0.985, 0.7501, 0.4548], ["N", 0.9967, 0.6938, 0.2966], ["Y", 0.5266, 0.5588, 0.7447], ["N", 0.7559, 0.3211, 0.2817], ["Y", 0.5976, 0.4115, 0.8706], ["Y", 0.5821, 0.9424, 0.7434], ["N", 0.3217, 0.3366, 0.7326], ["O", 0.1566, 0.9758, 0.5335], ["Y", 0.2261, 0.3103, 0.4728], ["Y", 0.2817, 0.2724, 0.8156], ["H", 0.3515, 0.1798, 0.1967], ["H", 0.433, 0.8962, 0.2675], ["H", 0.5041, 0.2998, 0.1801], ["H", 0.1659, 0.4935, 0.2042], ["H", 0.5684, 0.9032, 0.9188], ["H", 0.7129, 0.2448, 0.8997], ["H", 0.3069, 0.2239, 0.921], ["H", 0.12, 0.417, 0.8364]]}, "definitions": "The barrier for holes is the channel's valence edge less the insulator's, and that for electrons is the insulator's conduction edge less the channel's. By our own rule, the glass's valence edge passes over one filled level for every 20 anions, which in oxides usually puts it 0.2 to 0.7 eV under the highest, and with nitrogen can put it further. Its conduction edge passes over up to as many empty levels that are spread over fewer than ten atoms.", "notes_on_the_results": {"why_null": "Most of this design's stacks have no gap, so charge can cross their interfaces and pin the line-up. The mean barriers are left null, as are those of each stack with no gap."}, "run_times": ["r²SCAN and HSE06 on the channel in our DFT code, 2 runs (3 to 12 atoms): 8 to 30 s each on 16 vCPUs (AMD EPYC, Intel Xeon).", "melt, quench and vibrations of the glass with PET-MAD, 6 runs (99 atoms): 1,767 to 1,987 s each on 4 vCPUs (AMD EPYC).", "r²SCAN relaxation of the glass in our DFT code, 6 runs (99 atoms): 132 to 660 s each on 16 vCPUs (AMD EPYC, Intel Xeon).", "levels of the glass in our DFT code, once with HSE06 and twice with dielectric-dependent PBE0, 6 runs (99 atoms): 228 to 455 s each on 16 vCPUs (AMD EPYC).", "melt and quench of the film with PET-MAD, 16 runs (122 atoms): 691 to 2,136 s each on 4 vCPUs (AMD EPYC, Intel Xeon).", "relaxation of the sheet on the film with PET-MAD and D3, 16 runs (158 atoms): 229 to 1,014 s each on 4 vCPUs (AMD EPYC, Intel Xeon).", "r²SCAN+rVV10 relaxation of the stack in our DFT code, 16 runs (158 atoms): 66 to 253 s each on 16 vCPUs (AMD EPYC, Intel Xeon)."]}